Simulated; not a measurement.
{"formula": "RbMnMo2O8", "space_group": "C2/m", "property": "refractive index and optical absorption", "method": {"name": "r²SCAN+U by independent particles, moved to HSE06's gap, without excitons, local fields, phonons or spin–orbit coupling", "program": "dft", "known_error": "We have no test on magnets, and in our tests on 54 other crystals with direct gaps over 1.2 eV, it missed the refractive index measured below the gap by 3% on average."}, "notes": ["In a magnet one shift for all transitions is crude, and those within an ion's own shell, which colour many such crystals, are missing.", "The onsets share the error of HSE06's gap. In our tests on 44 magnetic insulators of 3d metals, HSE06 missed the measured gap, mostly an edge of absorption, by 0.7 eV on average, and was usually too wide.", "The remaining notes are on the crystal's structure and ground state.", "In our tests on oxides, the gap in r²SCAN with a U missed measured ones by 0.5 eV on average, and was about as often too wide as too narrow.", "r²SCAN+U can choose the wrong magnetic order, or give one to a crystal that really has none.", "With a U, an order of the d orbitals can distort a crystal far more than it really does."], "caution": "Some of these results are doubtful; see the notes after them.", "values": {"refractive_index_at_long_wavelengths": 1.87, "electronic_permittivity": 3.49, "refractive_index_at_589_nm": 1.92, "refractive_index_at_589_nm_by_polarisation": {"at 37° from a": 1.89, "at 41° from c": 1.93, "at 9° from b": 1.93}, "birefringence_at_long_wavelengths": 0.038, "birefringence_at_589_nm": 0.047, "abbe_number": 26, "onset_of_direct_absorption_at_1_per_μm_eV": 4.18, "onset_above_band_gap_eV": 0.82, "onset_of_direct_absorption_at_10_per_μm_eV": 4.46, "direct_absorption_at_589_nm_per_μm": 0, "efficiency_of_an_ideal_solar_cell_0.5_μm_thick_by_direct_absorption_percent": 0.2}, "structure": {"cell": {"a": 10.051, "b": 5.633, "c": 7.466, "beta": 93.1}, "sites": [["Rb", "2a", 0, 0, 0], ["Mn", "2c", 0, 0, 0.5], ["Mo", "4i", 0.3401, 0, 0.2679], ["O", "4i", 0.1787, 0, 0.3441], ["O", "4i", 0.33, 0, 0.0369], ["O", "8j", 0.0709, 0.2372, 0.6603]], "relaxed_in": "r²SCAN+U (U = 1.7 eV on Mn and 2.7 eV on Mo)", "starting_structure": "a calculated one from the Alexandria database"}, "ground_state": {"method": "r²SCAN+U", "program": "dft", "energy_above_hull_meV_per_atom": 8, "magnetic_order": "antiferromagnetic"}, "notes_on_the_results": {"notes": ["Every transition is moved up by 1.44 eV, which makes the least direct gap 3.36 eV, as in HSE06. That is also its band gap.", "The transition across r²SCAN+U's least direct gap is forbidden or nearly so: its Kane energy 2|p|²/m is under 0.01 eV. The first transition at that point whose mean Kane energy is 1 eV or more lies 2.77 eV higher.", "Direct absorption that is under 1 per μm, but can still matter in a thick piece, begins at the least direct gap of 3.36 eV.", "Some polarisation reaches 1 per μm at 3.43 eV, but from 3.48 to 4.15 eV none does, and only at 4.87 eV do they all. The first polarisation lies at 36° from a and the last at 19° from c, 74° apart. In between, the strongest absorption falls back to 0.00 per μm, at 3.66 eV.", "Up to 10 eV, the mean ε₂, smoothed by 0.1 eV, has peaks of 5.7 at 6.5 eV and 3.2 at 9.0 eV.", "A weaker band lies below the main absorption, and the onset at 1 per μm may be either's.", "The remaining notes are on the crystal's structure and ground state.", "The crystal's relaxation began in space group P-3m1 with 12 atoms in the primitive cell, and didn't keep that symmetry."]}, "run_times": {"this_property": ["HSE06 single point with band energies (24 atoms, 24 k-points, bands at 4 k-points, spin-polarised): 46 s on 16 vCPUs (AMD EPYC).", "r²SCAN+U single point with independent-particle optics (24 atoms, 120 k-points, 214 bands, k·p interpolation between the k-points, spin-polarised): 3.5 min on 16 vCPUs (Intel Xeon).", "r²SCAN+U single point with independent-particle optics (24 atoms, 120 k-points, 1 k-point for the optics, 67 empty bands, spin-polarised): 2.3 min on 16 vCPUs (Intel Xeon).", "Together these used 1.8 vCPU-hours."]}}